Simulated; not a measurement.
{"formula": "C15H16N2S", "space_group": "P-1", "property": "Bader charges", "method": {"name": "r²SCAN+rVV10, with Bader's analysis of the density", "program": "our DFT code", "known_error": "In our tests on over 100 crystals, our DFT code's and VASP's mean charges of an element differed by 0.01 e in the median, and by about 0.3 e at most, in perchlorates, where our DFT code's match a calculation with all the electrons."}, "notes": ["Sites are numbered by element in the order of the structure's list, and are given only where an element's atoms differ by 0.05 e or more.", "A Bader charge is not an oxidation state: in a salt it's usually smaller, and in an alloy it also counts how the atoms share the space.", "Our own script averages the atoms' charges, and gives any maximum of the density on a bond between two like atoms of a non-metal or metalloid to those atoms.", "The remaining notes are on the crystal's structure and ground state.", "In a crystal of molecules, the gap in r²SCAN+rVV10 was typically 35 to 45% narrower than by G₀W₀ in our tests."], "structure": {"cell": {"a": 8.284, "b": 8.803, "c": 9.782, "alpha": 111.75, "beta": 99.16, "gamma": 96.72}, "sites": [["C", "2i", 0.004, 0.4888, 0.2135], ["C", "2i", 0.0167, 0.1261, 0.8473], ["C", "2i", 0.0436, 0.6869, 0.6535], ["C", "2i", 0.0765, 0.113, 0.7191], ["C", "2i", 0.1069, 0.614, 0.7498], ["C", "2i", 0.1268, 0.3438, 0.4045], ["C", "2i", 0.1253, 0.1516, 0.9809], ["C", "2i", 0.1756, 0.5209, 0.2718], ["C", "2i", 0.2363, 0.4484, 0.369], ["C", "2i", 0.2474, 0.1265, 0.7251], ["C", "2i", 0.2906, 0.6505, 0.8144], ["C", "2i", 0.2963, 0.1722, 0.4957], ["C", "2i", 0.2928, 0.632, 0.231], ["C", "2i", 0.2953, 0.1644, 0.9866], ["C", "2i", 0.3565, 0.1522, 0.8597], ["H", "2i", -0.0112, 0.0875, 0.6147], ["H", "2i", 0.0437, 0.4562, 0.8636], ["H", "2i", 0.1165, 0.8886, 0.1598], ["H", "2i", 0.0785, 0.1606, 0.0802], ["H", "2i", 0.1275, 0.7677, 0.6237], ["H", "2i", 0.1197, 0.2872, 0.5903], ["H", "2i", 0.3133, 0.762, 0.3112], ["H", "2i", 0.2433, 0.6279, 0.1192], ["H", "2i", 0.3252, 0.5674, 0.869], ["H", "2i", 0.3295, 0.779, 0.8984], ["H", "2i", 0.3685, 0.4731, 0.4169], ["H", "2i", 0.3616, 0.6392, 0.727], ["H", "2i", 0.3792, 0.184, 0.0912], ["H", "2i", 0.4152, 0.0399, 0.5939], ["H", "2i", 0.4143, 0.5954, 0.2322], ["H", "2i", 0.4887, 0.1611, 0.8624], ["N", "2i", 0.1834, 0.2724, 0.5074], ["N", "2i", 0.3178, 0.1025, 0.5978], ["S", "2i", 0.41, 0.1305, 0.3618]], "relaxed_in": "r²SCAN+rVV10", "starting_structure": "a measured one from the Crystallography Open Database"}, "values": {"mean_charges_e": {"C": 0.08, "H": 0.1, "N": -1.32, "S": -0.08}, "charges_of_unlike_sites_e": {"C1": -0.07, "C2": -0.03, "C3": -0.02, "C4": -0.05, "C5": -0.01, "C6": 0.36, "C7": -0.03, "C8": 0.0, "C9": -0.01, "C10": 0.34, "C11": -0.02, "C12": 0.81, "C13": -0.02, "C14": -0.04, "C15": -0.04, "H1": 0.04, "H2": 0.04, "H3": 0.07, "H4": 0.08, "H5": 0.05, "H6": 0.44, "H7": 0.04, "H8": 0.01, "H9": 0.01, "H10": 0.03, "H11": 0.06, "H12": 0.04, "H13": 0.07, "H14": 0.47, "H15": 0.02, "H16": 0.06}, "mean_basin_volumes_Å3": {"C": 10.4, "H": 6.4, "N": 13.3, "S": 31.4}}, "ground_state": {"method": "r²SCAN+rVV10", "program": "our DFT code", "energy_above_hull_meV_per_atom": 146, "magnetic_order": "none"}, "notes_on_the_results": {"notes": ["The remaining notes are on the crystal's structure and ground state.", "Its volume ends 10% smaller than in the measured structure from which it began. The calculation leaves out thermal and zero-point expansion."]}, "run_times": {"this_property": ["Our DFT code, r²SCAN+rVV10 single point with Bader charges (68 atoms, 80 k-points): 31 s on 16 vCPUs (AMD EPYC)."]}}